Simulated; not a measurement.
{"formula": "Ge2Sb2Te5", "space_group": "Cm", "property": "surface energy and work function", "of": {"face": "(0 0 1)", "terminations": ["half a plane of Te, with Te at 1.45 Å and Sb at 1.55 Å beneath it as cut", "half a plane of Te, with GeTe at 1.25 Å, GeTe at 2.58 Å, Te at 3.84 Å and Sb at 4.14 Å beneath it as cut"]}, "method": {"name": "r²SCAN+rVV10 on a slab", "program": "dft"}, "notes": ["The cut leaves half of one plane on each side, and a face that ends in a whole plane can have very different values.", "The slab's two sides differ, so its energy and stress are their means, and any pair of numbers is in the order of the terminations.", "The slab is bare and stoichiometric. A learned potential (PET-OMat) chose its cut and starting positions, from which r²SCAN+rVV10 relaxed it, with its middle held.", "The values leave out spin–orbit coupling."], "caution": "Some of these results are doubtful; see the notes after them.", "structure": {"cell": {"a": 13.703, "b": 6.035, "c": 9.691, "beta": 136.11}, "sites": [["Ge", "2a", 0, 0, 0], ["Ge", "2a", 0.208, 0, 0.8004], ["Sb", "2a", 0.3817, 0, 0.5731], ["Sb", "2a", 0.5973, 0, 0.4206], ["Te", "2a", 0.079, 0, 0.4054], ["Te", "2a", 0.2747, 0, 0.1896], ["Te", "2a", 0.4848, 0, 0.0058], ["Te", "2a", 0.6879, 0, 0.8102], ["Te", "2a", 0.891, 0, 0.6189]], "relaxed_in": "r²SCAN+rVV10", "starting_structure": "a calculated one from the Materials Project", "slab": {"atoms": 36, "thickness_A": 13.4, "surface_cell": {"a": 7.49, "b": 11.35, "gamma": 103.4}}}, "values": {"mean_surface_energy_J_per_m2": null, "work_function_eV": null}, "ground_state": {"method": "r²SCAN+rVV10", "program": "dft", "energy_above_hull_meV_per_atom": 58, "magnetic_order": "none"}, "notes_on_the_results": {"notes": ["More than 3.5 Å below the face, neighbouring atoms move 0.8 Å against each other as the slab relaxes, so it may no longer be a piece of this crystal. So its figures are unreliable, and none is given as a value.", "The cut breaks 4.8 Sb–Te (2.85 to 3.21 Å) and 3.6 Ge–Te (2.75 to 3.24 Å) bonds per nm², besides 1.2 Ge–Te (3.18 Å) contacts, for the two new faces together.", "The remaining notes are on the crystal's structure and ground state.", "Another structure of this formula, one from the Materials Project in space group P-3m1, whose strongest bonds, judged by their lengths, form layers, lies 35 meV per atom below the crystal.", "The ground state's bands, in r²SCAN+rVV10, touch or overlap only slightly, and that functional can close a real gap."], "on_the_method": {"known_error": "None applies, since it gives no value."}}, "run_times": {"this_property": ["The learned potential PET-OMat, first guess at the structure, which DFT may not use (9 atoms): 11 s on 4 vCPUs (AMD EPYC).", "The learned potential PET-OMat, screening and relaxations of candidate slabs, 3 runs (at most 128 atoms): from 39 s (1 face) to 4.9 min (17 faces) on 16 vCPUs, summing to 6.9 min.", "r²SCAN+rVV10 relaxation in a fixed cell, 5 runs (cell with vacuum): from 37 s (18 atoms, 36 k-points, 5 steps) to 3.3 min (36 atoms, 20 k-points, 8 steps) on 16 vCPUs (AMD EPYC), summing to 8.8 min.", "r²SCAN+rVV10 single point, 10 runs: from 38 s (18 atoms, 81 k-points, cell with vacuum) to 2.4 min (18 atoms, 400 k-points) on 16 vCPUs (AMD EPYC), summing to 14 min.", "r²SCAN+rVV10 single point with band energies, 3 runs (cell with vacuum): from 52 s (18 atoms, 81 k-points, bands at 13 k-points) to 2.3 min (36 atoms, 36 k-points, bands at 14 k-points) on 16 vCPUs (AMD EPYC), summing to 4.1 min.", "Together these used 9.1 vCPU-hours.", "These runs were for 5 cuts of its faces together."]}}